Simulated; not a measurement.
{"formula": "Ca2ZnN2", "space_group": "I4/mmm", "property": "phonon spectrum", "method": {"name": "harmonic phonons by finite displacements in r²SCAN", "program": "The DFT code for the forces and phonopy 4.13 for the interpolation, with our own scripts for the force constants and sums", "known_error": "In our tests of r²SCAN on insulators without moments, the highest optical frequency at Γ, without any longitudinal shift, was typically 1.3% from the measured one (91 crystals) and the entropy at 298 K 1.2% (62), with nine in ten within about 6 and 4%, but one soft polar mode was 30% too low."}, "notes": ["The force constants are from frozen waves at 14 distinct wavevectors, on a superlattice that is at least 19 Å across.", "The LO–TO splitting is from Born charges and ε∞ found by perturbation theory with r²SCAN.", "The optical frequencies at Γ are without the shift of the longitudinal modes.", "The sums over the modes are given whether or not the crystal survives to each temperature, and leave out anharmonicity and thermal expansion.", "An instability between the calculated wavevectors could be missed, as could a weak one to a uniform strain.", "The Debye temperature is that of a Debye spectrum with the same mean frequency, and can lie far from the usual one, which rests on the sound waves.", "The dispersion's lines are in the reciprocal axes of the conventional cell, and run from Γ up to the wave that doubles the primitive cell. A point with * is interpolated, which is least sure for the lowest branches, and can make a real mode imaginary. At ζ = 0 the longitudinal modes have their shift for that direction.", "Wavevectors q are in the reciprocal axes of the conventional cell."], "values": {"has_imaginary_modes": false, "highest_frequency_cm-1": 793, "optical_frequencies_at_gamma_cm-1": [163, 163, 170, 170, 258, 258, 261, 264, 293, 293, 671, 690], "highest_longitudinal_frequency_at_gamma_cm-1": 793, "frequencies_at_zone_boundary_cm-1": {"q = (0, 0, 1)": [67, 67, 105, 105, 190, 197, 197, 223, 250, 250, 263, 300, 300, 722, 774], "q = (1/2, 0, 1/2)": [108, 127, 166, 169, 170, 187, 202, 261, 289, 302, 309, 412, 423, 663, 693], "q = (1/2, 1/2, 0)": [114, 129, 135, 203, 211, 218, 221, 266, 269, 326, 353, 358, 375, 639, 676]}, "dispersion_cm-1": {"(ζ, 0, 0)": {"ζ = 0": [0, 0, 0, 163, 170, 170, 173, 258, 258, 261, 264, 293, 459, 671, 690], "ζ = 1/4*": [74, 86, 114, 163, 180, 196, 205, 258, 263, 266, 299, 357, 457, 672, 680], "ζ = 1/2*": [116, 127, 150, 167, 172, 191, 206, 261, 282, 309, 311, 404, 428, 663, 693], "ζ = 3/4*": [115, 118, 119, 155, 191, 191, 198, 247, 255, 270, 305, 361, 383, 686, 743], "ζ = 1": [67, 67, 105, 105, 190, 197, 197, 223, 250, 250, 263, 300, 300, 722, 774]}, "(ζ, ζ, 0)": {"ζ = 0": [0, 0, 0, 163, 170, 170, 173, 258, 258, 261, 264, 293, 459, 671, 690], "ζ = 1/8*": [49, 64, 96, 169, 177, 186, 199, 242, 261, 272, 306, 318, 453, 671, 685], "ζ = 1/4*": [92, 99, 126, 185, 186, 203, 237, 246, 263, 307, 328, 352, 428, 669, 672], "ζ = 3/8*": [112, 122, 127, 188, 204, 219, 236, 259, 270, 340, 341, 350, 394, 649, 674], "ζ = 1/2": [114, 129, 135, 203, 211, 218, 221, 266, 269, 326, 353, 358, 375, 639, 676]}, "(0, 0, ζ)": {"ζ = 0": [0, 0, 0, 163, 163, 170, 170, 258, 258, 261, 293, 293, 315, 690, 793], "ζ = 1/4*": [17, 17, 54, 149, 149, 181, 181, 256, 256, 260, 295, 295, 307, 694, 792], "ζ = 1/2*": [36, 36, 107, 132, 132, 191, 191, 253, 253, 257, 288, 298, 298, 705, 786], "ζ = 3/4*": [55, 55, 114, 114, 157, 195, 195, 246, 251, 251, 267, 299, 299, 717, 779], "ζ = 1": [67, 67, 105, 105, 190, 197, 197, 223, 250, 250, 263, 300, 300, 722, 774]}}, "density_of_states": {"bin_width_cm-1": 40, "percent_of_modes": [0, 1, 9, 10, 16, 9, 14, 9, 6, 7, 4, 0, 0, 0, 0, 0, 7, 5, 1, 0]}, "mean_frequency_cm-1": 293, "mean_frequency_by_element_cm-1": {"Ca": 215, "Zn": 186, "N": 425}, "debye_temperature_of_the_mean_frequency_K": 563, "widest_gap_cm-1": 178, "branch_groups": [{"branches": 13, "range_cm-1": [0, 461], "kinetic_energy_percent": {"Ca": 46, "N": 33, "Zn": 21}}, {"branches": 2, "range_cm-1": [639, 793], "kinetic_energy_percent": {"N": 87, "Zn": 12}}], "zero_point_energy_meV_per_atom": 54.6, "vibrational_free_energy_meV_per_atom": {"50 K": 54, "100 K": 53, "200 K": 42, "298 K": 23, "600 K": -76, "1000 K": -263}, "vibrational_entropy_J_per_K_mol_atoms": {"50 K": 1.1, "100 K": 5.5, "200 K": 15.1, "298 K": 22.8, "600 K": 38.5, "1000 K": 50.8}, "isochoric_heat_capacity_J_per_K_mol_atoms": {"50 K": 3.1, "100 K": 10.0, "200 K": 17.5, "298 K": 20.7, "600 K": 23.7, "1000 K": 24.5}, "isochoric_specific_heat_at_298_K_J_per_g_K": 0.596, "mean_on_site_force_constant_N_per_m": {"Ca": 118, "Zn": 232, "N": 175}, "rms_displacement_along_one_axis_at_298_K_Å": {"Ca": 0.079, "Zn": 0.085, "N": 0.085}, "rms_displacement_along_one_axis_at_0_K_Å": {"Ca": 0.047, "Zn": 0.043, "N": 0.059}, "rms_displacement_by_axis_at_298_K_Å": {"Ca": {"c": 0.078, "perpendicular to c": 0.08}, "Zn": {"c": 0.07, "perpendicular to c": 0.091}, "N": {"c": 0.077, "perpendicular to c": 0.089}}}, "structure": {"cell": {"a": 3.571, "c": 12.503}, "sites": [["Ca", "4e", 0, 0, 0.3369], ["Zn", "2a", 0, 0, 0], ["N", "4e", 0, 0, 0.1456]], "relaxed_in": "r²SCAN", "starting_structure": "a measured one from the Crystallography Open Database"}, "ground_state": {"method": "r²SCAN", "program": "dft", "energy_above_hull_meV_per_atom": 0, "magnetic_order": "none"}, "notes_on_the_results": {"notes": ["The zone's boundary is listed only where a wave doubles the cell. The softest mode there has 72% of its kinetic energy on Ca and 28% on N, and moves the atoms mostly perpendicular to c.", "The remaining notes are on the crystal's structure and ground state.", "At its size, the gap in r²SCAN is typically 20 to 40% too narrow, by our tests, and can be under half the real one."]}, "run_times": {"this_property": ["r²SCAN single point, 13 runs: from 8 s (5 atoms, 288 k-points) to 27 s (10 atoms, 144 k-points) on 4 vCPUs (AMD EPYC), summing to 3.9 min.", "r²SCAN single point, 45 runs: from 10 s (15 atoms, 96 k-points) to 39 s (30 atoms, 48 k-points) on 16 vCPUs (AMD EPYC), summing to 13 min.", "r²SCAN single point, 6 runs (10 atoms, 144 k-points): 20 to 26 s each on 4 vCPUs (AMD EPYC), summing to 2.3 min.", "r²SCAN DFPT permittivity and Born charges with their ground state (5 atoms, 288 k-points, further k-points of its own for the field's response): 21 s on 4 vCPUs (AMD EPYC).", "phonopy, phonon spectrum and thermal properties from given force constants (5 atoms): 3 s on 4 vCPUs (AMD EPYC).", "phonopy, phonon density of states from given force constants (5 atoms): 2 s on 4 vCPUs (AMD EPYC).", "phonopy, phonon dispersion from given force constants (5 atoms): 2 s on 4 vCPUs (AMD EPYC).", "Together these used 4.0 vCPU-hours."]}}